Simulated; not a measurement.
{"subject": "A step of wet etching: the Si–Cl bond of Si(SiH₃)₃–Cl, attacked in water by H₃O⁺ (hydrolysis), with 4 further water molecules", "context": "The cluster is a free molecule that stands for one site of silicon after a halogen's etch, with no lattice to hold it. The etchant is met in acid baths. Clusters and etchants are crossed systematically, so this needn't be a workable etch, and one step's rate isn't a film's etch rate.", "cluster_smiles": "[SiH3][Si:1]([SiH3])([SiH3])[Cl:2]", "etchant_smiles": "[OH3+:3]", "numbered_atoms": "1 is the centre, 2 leaves it, and 3 or an atom like it attacks. Protons on N, O, S and halogens are free to move, so the names are of the starting forms.", "total_charge": 1, "method": {"search": "A learned potential (OrbMol-v2), with a correction for the solvent that we fitted to DFT, searched at random for the complexes, intermediates and saddles, with protons passing directly or by way of the other molecules. It kept only paths on which the named etchant breaks the named bond, though a water may bind the centre too, and which leave the cluster's other bonds whole. So an attack by another of the molecules, on another bond or on a capping group may be faster. Most of that search ran on a quicker network that we taught to copy the potential, which then refined the lowest. All structures are closed shells, so no path by way of radicals, or of the solid's own electrons and holes, was searched.", "structures_and_vibrations": "B3LYP-D4 in PySCF, in a C-PCM continuum of water with SMD's radii (but at least 2 Å for metals), then converged the lowest candidates, followed each saddle downhill to both its ends by relaxations in short steps, and gave the vibrations, by differences of its forces. Its basis is def2-SVP on H to F, and def2-TZVP on heavier atoms without the main groups' f functions, with diffuse functions on N, chalcogens and halogens. Every structure, vibration and energy here is from DFT or beyond. ", "energies": "Final energies are single points by PySCF, in the def2-TZVPD basis with density fitting, in SMD's continuum of water at 25 °C, with SMD18's radii for Br and I and at least 2 Å for each metal. Elements past Kr have def2's scalar-relativistic core potentials, and there is no other relativity, no spin–orbit coupling and no counterpoise correction. The second continuum is C-PCM, with 1.2 times the van der Waals radii (1.32 Å for H, and at least 2.4 Å for metals) and no surface tensions. The values in a vacuum are on the same structures. There most ions with two or more negative charges don't bind their last electrons, which only the basis holds in. CCSD(T) is a composite estimate of its basis limit in a vacuum, with ωB97M-V's solvation energy added: Hartree–Fock in quadruple zeta, MP2's correlation extrapolated from triple and quadruple zeta (both by PySCF), and Psi4's DLPNO-CCSD(T) less its local MP2 in triple zeta, with its normal cut-offs, but for a tight one on pairs and looser ones on triples. The bases are jun-cc-pV(n+d)Z for H, B to F and Al to Cl, cc-pwCVnZ for the d block, and aug-cc-pwCVnZ less its highest diffuse shell for the heavier p block, with core potentials from Cu on. The d block's outer cores and the heavier p block's d shells are correlated, and other cores are frozen. On 14 small reactions of ours, the local approximation was 0.014 eV (0.6% of their mean size) from canonical CCSD(T) on average, and at most 0.04 eV (3%), and bound every complex a little too weakly.", "charges_and_bond_orders": "Charges, Wiberg's bond orders (both in intrinsic atomic orbitals) and frontier levels are ωB97M-V's in SMD. Atoms are numbered by their lines in that point's own structure, and angles are in degrees.", "free_energies": "A free energy adds to each method's energy the zero-point and thermal terms of a rigid rotor and harmonic oscillator, with Grimme's free-rotor entropy for soft modes, at 1 mol/L. Each state is the lowest arrangement that was found for it, with no symmetry number or entropy of conformers, so values are for one bond. Changes of conformer and of hydrogen bonds, the moves of protons away from an intermediate's centre or within the reactants' and products' complexes, and a metal's uptake of water are all taken to be fast.", "barriers_and_rates": "The barrier is the largest rise in free energy along the path, from the separate reactants, their complex, or any intermediate that is reached before that rise's top. B3LYP-D4, with estimated thermal terms, judges which minima off the path are so reached. But where such a minimum seemed deep enough to raise the barrier, and its way in lay within about 30 kJ/mol of that top, ωB97M-V at 25 °C settles it for all methods. Every method's barrier is along the path that is lowest by ωB97M-V, which needn't be its own lowest. Rates are Eyring's, with no tunnelling or recrossing. The continuum is that of pure water at 25 °C at every temperature, which is a rough stand-in for a hot or concentrated bath, and its own entropy is counted in the energy. Bringing molecules together costs a gas's entropy here, so a barrier from the separate reactants probably grows too fast with temperature, by roughly 15 kJ/mol in 100 K, and these rates give no reliable activation energy."}, "known_errors": "These calculations missed their check against measurements, in every method. On 31 measured rates of molecules in water, ωB97M-V's barriers are 13 kJ/mol (17%) off on average, which is over a hundredfold in rate. It orders 49 of 53 clearly different pairs of molecules' rates rightly, but its differences are about as far off as the measured ones are large. Against 19 etch rates of Si, Ge and their compounds, each taken as one site's barrier, it's 27 kJ/mol (30%) off, and orders only 16 of 21 clear pairs rightly, so it doesn't predict selectivities. Its 22 activation energies are 30 kJ/mol (51%) too low on average. No molecule tested an oxidation, fluoride's attack on Si, or any bond of Si or Ge but Si–O, and nothing tested HfO₂, ZrO₂, a low-k film or any III–V compound but AlN. H₃O⁺ has to stay beside the bond, and one of its own few waters attacks, so its barrier is probably higher than in a bath. Water's own path also runs in such a bath, so a barrier above water's doesn't mean that this etchant slows the step. In our own tests, three new searches in place of the one, with an earlier and less thorough way of following them up, moved 102 barriers by 4 kJ/mol (6%) on average, 13 of them by over 10, and by at most 26. Converging and vibrating the structures again in a triple-zeta basis on every atom moved 21 smaller cases' barriers by 1.2 kJ/mol (1.4%) on average, and by at most 4. The forces leave out the grid's response. Adding it, on a finer grid, moved 34 structures' free energies by 0.3 kJ/mol on average (0.4% of a typical barrier), and by at most 3.", "separate_reactants": {"about": "The zero of every level is the cluster alone at 1 mol/L, and the etchant together with its waters at 1 mol/L, each in the continuum.", "cluster": {"centre": "Si2", "centre's_charge": 0.22, "centre's_neighbours": [{"atoms": "Si2–Cl5", "group": "Cl, which leaves", "length_ang": 2.128, "bond_order": 0.82, "charge": -0.38, "hydrogen_bonds_accepted": 0}, {"atoms": "Si2–Si1", "group": "SiH₃", "length_ang": 2.348, "bond_order": 0.97, "charge": 0.42, "angle_from_the_leaving_atom": 107}, {"atoms": "Si2–Si3", "group": "SiH₃", "length_ang": 2.348, "bond_order": 0.97, "charge": 0.41, "angle_from_the_leaving_atom": 106}, {"atoms": "Si2–Si4", "group": "SiH₃", "length_ang": 2.348, "bond_order": 0.97, "charge": 0.42, "angle_from_the_leaving_atom": 107}], "highest_filled_eV": -9.617, "lowest_empty_eV": 0.582}, "etchant_with_its_waters": {"molecules": "H₃O⁺ + 4 H₂O", "highest_filled_eV": -11.973}}, "mechanism": "associative: the centre takes a new group, and the bond breaks afterwards", "lowest_path_found": [{"point": "the reactants' complex", "molecules": "Si₄H₉Cl + H₃O⁺ + 4 H₂O", "free_energy_at_25_C_kJ_per_mol": {"ωB97M-V": 29.8, "PBE0-D3(BJ)": 31.9, "r²SCAN-D4": 33.5, "LC-ωPBE-D3(BJ)": 29.9, "ωB97M-V in C-PCM": 38.0}, "energy_without_thermal_terms_by_ωB97M-V_kJ_per_mol": -29.5, "centre": "Si2", "centre's_charge": 0.23, "centre's_neighbours": [{"atoms": "Si2–Cl5", "group": "Cl, which leaves", "length_ang": 2.16, "bond_order": 0.77, "charge": -0.41, "hydrogen_bonds_accepted": 0}, {"atoms": "Si2–Si1", "group": "SiH₃", "length_ang": 2.351, "bond_order": 0.97, "charge": 0.42, "angle_from_the_leaving_atom": 105}, {"atoms": "Si2–Si3", "group": "SiH₃", "length_ang": 2.348, "bond_order": 0.97, "charge": 0.42, "angle_from_the_leaving_atom": 101}, {"atoms": "Si2–Si4", "group": "SiH₃", "length_ang": 2.347, "bond_order": 0.97, "charge": 0.41, "angle_from_the_leaving_atom": 100}], "imaginary_modes_counted_as_real_per_cm": ["11i"]}, {"point": "saddle 1", "what": "Between the two ends of its descents, Si2–O7 forms.", "unstable_mode_per_cm": "64i", "that_mode_mostly_changes": ["Si2–O7"], "free_energy_at_25_C_kJ_per_mol": {"ωB97M-V": 39.2, "PBE0-D3(BJ)": 45.7, "r²SCAN-D4": 46.9, "LC-ωPBE-D3(BJ)": 43.2, "ωB97M-V in C-PCM": 48.1}, "energy_without_thermal_terms_by_ωB97M-V_kJ_per_mol": -19.7, "note": "By ωB97M-V, with the thermal terms, it lies under a neighbouring minimum, and so is no barrier from that side.", "centre": "Si2", "centre's_charge": 0.26, "centre's_neighbours": [{"atoms": "Si2–Cl5", "group": "Cl, which leaves", "length_ang": 2.25, "bond_order": 0.63, "charge": -0.49, "hydrogen_bonds_accepted": 0}, {"atoms": "Si2–Si1", "group": "SiH₃", "length_ang": 2.344, "bond_order": 0.98, "charge": 0.42, "angle_from_the_leaving_atom": 95}, {"atoms": "Si2–Si3", "group": "SiH₃", "length_ang": 2.343, "bond_order": 0.98, "charge": 0.43, "angle_from_the_leaving_atom": 94}, {"atoms": "Si2–Si4", "group": "SiH₃", "length_ang": 2.345, "bond_order": 0.97, "charge": 0.43, "angle_from_the_leaving_atom": 97}, {"atoms": "Si2–O7", "group": "OH₂", "length_ang": 2.399, "bond_order": 0.17, "charge": -0.76, "hydrogen_bonds_accepted": 0, "angle_from_the_leaving_atom": 177}]}, {"point": "intermediate 1", "what": "an adduct", "molecules": "Si₄H₁₁OCl + H₃O⁺ + 3 H₂O", "free_energy_at_25_C_kJ_per_mol": {"ωB97M-V": 42.2, "PBE0-D3(BJ)": 47.8, "r²SCAN-D4": 49.4, "LC-ωPBE-D3(BJ)": 46.0, "ωB97M-V in C-PCM": 54.5}, "energy_without_thermal_terms_by_ωB97M-V_kJ_per_mol": -22.7, "centre": "Si2", "centre's_charge": 0.3, "centre's_neighbours": [{"atoms": "Si2–Cl5", "group": "Cl, which leaves", "length_ang": 2.433, "bond_order": 0.44, "charge": -0.59, "hydrogen_bonds_accepted": 0}, {"atoms": "Si2–Si1", "group": "SiH₃", "length_ang": 2.339, "bond_order": 0.98, "charge": 0.42, "angle_from_the_leaving_atom": 87}, {"atoms": "Si2–Si3", "group": "SiH₃", "length_ang": 2.341, "bond_order": 0.98, "charge": 0.41, "angle_from_the_leaving_atom": 87}, {"atoms": "Si2–Si4", "group": "SiH₃", "length_ang": 2.339, "bond_order": 0.98, "charge": 0.42, "angle_from_the_leaving_atom": 87}, {"atoms": "Si2–O6", "group": "OH₂", "length_ang": 2.022, "bond_order": 0.34, "charge": -0.71, "hydrogen_bonds_accepted": 0, "angle_from_the_leaving_atom": 178}]}, {"point": "saddle 2", "what": "Between the two ends of its descents, Si2–Cl5 breaks, H23 moves from O7 to O10 and H26 moves from O8 to O9.", "unstable_mode_per_cm": "387i", "that_mode_mostly_changes": ["O8–H26", "O9–H26"], "free_energy_at_25_C_kJ_per_mol": {"ωB97M-V": 50.9, "PBE0-D3(BJ)": 51.7, "r²SCAN-D4": 49.0, "LC-ωPBE-D3(BJ)": 50.9, "ωB97M-V in C-PCM": 68.5}, "energy_without_thermal_terms_by_ωB97M-V_kJ_per_mol": -9.8, "centre": "Si2", "centre's_charge": 0.39, "centre's_neighbours": [{"atoms": "Si2–Cl5", "group": "Cl, which leaves", "length_ang": 2.847, "bond_order": 0.18, "charge": -0.67, "hydrogen_bonds_accepted": 1}, {"atoms": "Si2–Si1", "group": "SiH₃", "length_ang": 2.345, "bond_order": 0.98, "charge": 0.42, "angle_from_the_leaving_atom": 80}, {"atoms": "Si2–Si3", "group": "SiH₃", "length_ang": 2.343, "bond_order": 0.98, "charge": 0.42, "angle_from_the_leaving_atom": 78}, {"atoms": "Si2–Si4", "group": "SiH₃", "length_ang": 2.344, "bond_order": 0.97, "charge": 0.39, "angle_from_the_leaving_atom": 78}, {"atoms": "Si2–O8", "group": "OH", "length_ang": 1.795, "bond_order": 0.54, "charge": -0.78, "hydrogen_bonds_accepted": 1, "angle_from_the_leaving_atom": 176}], "other_changing_bonds": [{"atoms": "O7–H23", "length_ang": 1.096, "bond_order": 0.54}, {"atoms": "O8–H26", "length_ang": 1.245, "bond_order": 0.38}, {"atoms": "O9–H26", "length_ang": 1.172, "bond_order": 0.45}, {"atoms": "O10–H23", "length_ang": 1.362, "bond_order": 0.29}]}, {"point": "the products' complex", "molecules": "Si₄H₁₀O + Cl⁻ + 2 H₃O⁺ + 2 H₂O", "energy_without_thermal_terms_by_ωB97M-V_kJ_per_mol": -20.8, "centre": "Si2", "centre's_charge": 0.47, "centre's_neighbours": [{"atoms": "Si2–Cl5", "group": "Cl, which leaves", "length_ang": 3.949, "bond_order": 0, "charge": -0.72, "hydrogen_bonds_accepted": 2}, {"atoms": "Si2–Si1", "group": "SiH₃", "length_ang": 2.356, "bond_order": 0.96, "charge": 0.37}, {"atoms": "Si2–Si3", "group": "SiH₃", "length_ang": 2.352, "bond_order": 0.96, "charge": 0.38}, {"atoms": "Si2–Si4", "group": "SiH₃", "length_ang": 2.349, "bond_order": 0.98, "charge": 0.39}, {"atoms": "Si2–O8", "group": "OH", "length_ang": 1.697, "bond_order": 0.7, "charge": -0.84, "hydrogen_bonds_accepted": 1}]}], "barrier": {"range_over_the_methods_kJ_per_mol": 19.1, "that_range_as_percent_of_ωB97M-V's_barrier": 38, "by_ωB97M-V_it_runs": "from the separate reactants to saddle 2", "its_parts_by_ωB97M-V_kJ_per_mol": {"energy_in_a_vacuum": 98.0, "the_continuum": -107.8, "zero_point_energy": 1.6, "thermal_enthalpy": -4.2, "minus_T_times_entropy": 63.3}, "the_same_rise_by_the_structures'_B3LYP-D4_kJ_per_mol": 65.8}, "rates": [{"celsius": 25, "barrier_by_ωB97M-V_kJ_per_mol": 50.9, "log10_of_the_rate_per_second_with_1_mol_per_L_of_etchant": {"ωB97M-V": 3.9, "PBE0-D3(BJ)": 3.7, "r²SCAN-D4": 4.1, "LC-ωPBE-D3(BJ)": 3.9, "ωB97M-V in C-PCM": 0.8}, "log10_of_the_dilute_rate_constant_from_the_separate_reactants_by_ωB97M-V_L_per_mol_s": 3.9}, {"celsius": 80, "barrier_by_ωB97M-V_kJ_per_mol": 62.5, "log10_of_the_rate_per_second_with_1_mol_per_L_of_etchant": {"ωB97M-V": 3.6, "PBE0-D3(BJ)": 3.5, "r²SCAN-D4": 3.9, "LC-ωPBE-D3(BJ)": 3.6, "ωB97M-V in C-PCM": 1.0}}, {"celsius": 160, "barrier_by_ωB97M-V_kJ_per_mol": 79.3, "log10_of_the_rate_per_second_with_1_mol_per_L_of_etchant": {"ωB97M-V": 3.4, "PBE0-D3(BJ)": 3.3, "r²SCAN-D4": 3.6, "LC-ωPBE-D3(BJ)": 3.4, "ωB97M-V in C-PCM": 1.3}}], "net_reaction": {"about": "That bond's reaction with the neutral reagent, between separate molecules in the continuum with no explicit water, each at 1 mol/L but for water, which is pure. Against eight measured equilibria, ωB97M-V's net reactions are 28 kJ/mol (109%) too favourable for the four in which HF replaces a borate's OH, and 6 (47%) off on average for the rest.", "smiles": "O + [SiH3][Si]([SiH3])([SiH3])Cl >> Cl + O[Si]([SiH3])([SiH3])[SiH3]", "free_energy_at_25_C_kJ_per_mol": {"ωB97M-V": 22.1, "PBE0-D3(BJ)": 27.0, "r²SCAN-D4": 20.6, "LC-ωPBE-D3(BJ)": 23.1, "CCSD(T)": 24.1, "ωB97M-V in C-PCM": 15.8}, "energy_without_thermal_terms_by_ωB97M-V_kJ_per_mol": 36.6}, "other_saddles_or_held_points": {"about": "These are the structures' own B3LYP-D4 energies, with no thermal terms, above the reactants' complex. None is on the paths above.", "list": [{"between": ["the reactants' complex", "an adduct"], "is_a_saddle": true, "energy_kJ_per_mol": 25.9, "changing_bonds_ang": ["Si–Cl 2.59", "Si–O 1.90", "O–H 1.19", "O–H 1.23"]}, {"between": ["the products' complex", "an adduct"], "is_a_saddle": true, "energy_kJ_per_mol": 66.5, "changing_bonds_ang": ["Si–Cl 4.86"]}]}, "starts_in_the_search": 33854, "series": ["Si–Cl, with H or SiH₃ on the centre, in which what changes is the number of SiH₃ groups on the centre", "Si(SiH₃)₃–Cl with each etchant"], "structures_ang": {"the separate cluster": ["Si 0.657 1.879 1.065", "Si -0.379 0.236 -0.254", "Si 1.070 -0.647 -1.876", "Si -1.388 -1.443 1.040", "Cl -1.948 1.209 -1.313", "H -0.328 2.460 2.014", "H 1.196 2.957 0.197", "H 1.770 1.257 1.828", "H 1.616 0.451 -2.715", "H 2.188 -1.349 -1.195", "H 0.336 -1.608 -2.739", "H -2.103 -2.399 0.157", "H -0.334 -2.166 1.799", "H -2.352 -0.836 1.992"], "the reactants' complex": ["Si 3.016 -1.126 -0.994", "Si 1.945 0.933 -0.618", "Si 0.679 1.737 -2.425", "Si 1.020 1.169 1.527", "Cl 3.532 2.395 -0.522", "O -2.404 0.012 -0.280", "O -0.339 -2.683 1.442", "O -2.717 -1.321 1.875", "O -2.313 2.551 0.211", "O -0.137 -1.095 -0.779", "H 4.485 -0.916 -1.081", "H 2.737 -2.065 0.123", "H 2.548 -1.736 -2.265", "H -0.057 2.960 -2.002", "H 1.614 2.108 -3.520", "H -0.295 0.742 -2.934", "H 0.597 2.582 1.715", "H 2.088 0.864 2.516", "H -0.134 0.277 1.773", "H -2.622 -0.483 0.598", "H -2.317 1.008 -0.082", "H -1.492 -0.362 -0.559", "H -0.366 -3.648 1.336", "H -0.130 -1.751 -0.037", "H -1.914 -1.893 1.821", "H -3.473 -1.929 1.878", "H -1.692 3.048 -0.346", "H -2.054 2.762 1.123", "H -0.166 -1.617 -1.596", "H 0.358 -2.521 2.099"], "saddle 1": ["Si -2.025 -0.252 0.196", "Si -0.589 -1.736 1.306", "Si 0.426 -3.469 0.099", "Si 0.330 -1.125 3.375", "Cl -2.246 -3.038 2.093", "O -1.438 3.178 -2.412", "O 1.262 -0.431 0.514", "O 1.157 -0.176 -2.275", "O 0.991 2.339 0.860", "O 0.892 2.363 -1.743", "H -1.326 0.816 -0.558", "H -2.921 0.383 1.199", "H -2.868 -1.029 -0.752", "H -0.560 -4.021 -0.868", "H 0.801 -4.550 1.049", "H 1.639 -3.053 -0.649", "H 0.985 0.207 3.323", "H -0.730 -1.093 4.416", "H 1.347 -2.135 3.775", "H -2.099 2.512 -2.155", "H -1.554 3.293 -3.370", "H 1.697 2.861 1.276", "H -0.043 2.680 -2.035", "H 1.203 0.521 0.750", "H 0.371 -0.595 -2.663", "H 1.898 -0.427 -2.850", "H 0.932 2.406 -0.729", "H 0.169 2.614 1.298", "H 0.990 1.388 -2.004", "H 1.309 -0.431 -0.467"], "intermediate 1": ["Si 0.691 -1.378 3.177", "Si -0.255 0.349 1.915", "Si 1.115 1.667 0.549", "Si -2.474 0.994 2.282", "Cl 0.349 1.843 3.738", "O -0.804 -0.936 0.454", "O 1.217 -2.131 -0.882", "O 1.863 0.918 -3.721", "O -1.862 0.202 -1.758", "O 0.216 -0.866 -2.950", "H -0.041 -1.513 4.464", "H 2.114 -1.067 3.470", "H 0.638 -2.689 2.473", "H 0.625 3.071 0.547", "H 2.507 1.654 1.069", "H 1.144 1.190 -0.860", "H -2.880 0.620 3.661", "H -3.418 0.347 1.329", "H -2.602 2.467 2.131", "H 0.658 -1.378 -2.198", "H -1.289 -0.527 -0.311", "H -0.062 -1.454 0.041", "H 2.102 -1.844 -0.602", "H 1.258 -3.100 -0.936", "H 2.011 1.553 -2.999", "H 1.534 1.451 -4.464", "H -2.741 -0.067 -2.070", "H -1.877 1.174 -1.729", "H 0.867 -0.129 -3.266", "H -0.603 -0.422 -2.557"], "saddle 2": ["Si -3.771 0.706 0.303", "Si -1.450 0.559 0.007", "Si -0.228 0.770 1.995", "Si -0.814 -0.965 -1.657", "Cl -1.954 -1.936 1.282", "O 2.638 0.273 -1.192", "O 2.760 -1.543 0.730", "O -1.032 2.140 -0.733", "O 1.306 2.605 -1.129", "O 0.910 -3.080 1.215", "H -4.131 0.674 1.743", "H -4.272 1.994 -0.261", "H -4.475 -0.397 -0.400", "H 0.497 2.075 1.995", "H -1.155 0.777 3.155", "H 0.779 -0.298 2.185", "H 0.299 -1.851 -1.246", "H -0.348 -0.203 -2.855", "H -1.966 -1.799 -2.083", "H 2.441 -0.152 -2.046", "H 3.574 0.529 -1.260", "H 2.616 -0.872 -0.011", "H 1.894 -2.191 0.904", "H 2.923 -1.034 1.546", "H -1.557 2.440 -1.494", "H 0.167 2.400 -0.941", "H 1.805 1.735 -1.140", "H 1.662 3.124 -0.386", "H 0.886 -3.792 0.555", "H -0.005 -2.689 1.220"], "the products' complex": ["Si -1.132 -2.095 1.646", "Si -0.633 0.196 1.870", "Si 0.216 0.630 4.021", "Si -2.573 1.461 1.471", "Cl 2.636 -1.421 0.355", "O -0.757 -1.091 -2.537", "O 1.869 -1.237 -2.481", "O 0.497 0.676 0.698", "O 2.177 1.326 -2.982", "O -0.121 1.321 -1.674", "H -2.409 -2.374 2.358", "H -0.075 -2.965 2.221", "H -1.311 -2.441 0.209", "H 0.472 2.082 4.214", "H -0.775 0.178 5.034", "H 1.488 -0.109 4.235", "H -3.570 1.141 2.525", "H -2.274 2.917 1.514", "H -3.152 1.132 0.142", "H 2.143 -1.342 -1.495", "H -1.239 -1.649 -1.902", "H -1.194 -1.220 -3.396", "H 2.092 -0.285 -2.740", "H 0.859 -1.298 -2.523", "H 0.134 1.108 -0.692", "H 1.275 0.057 0.592", "H 2.936 1.763 -2.560", "H 2.181 1.619 -3.910", "H -0.502 0.462 -2.036", "H 0.741 1.460 -2.176"]}, "run_times": ["search by a learned potential (OrbMol-v2) plus a model of solvation, 3 runs (30 atoms): 616 to 859 s each on 32 vCPUs (AMD EPYC).", "convergence of saddles, with the descents to their ends, by B3LYP-D4 in C-PCM water, in PySCF, 16 runs (30 atoms): 131 to 3,011 s each on 16 vCPUs (AMD EPYC, Intel Xeon).", "relaxation of the lowest candidates by B3LYP-D4 in C-PCM water, in PySCF, 5 runs (30 atoms): 464 to 700 s each on 16 vCPUs (AMD EPYC, Intel Xeon).", "vibrations by B3LYP-D4 in C-PCM water, in PySCF, 5 runs (30 atoms): 541 to 726 s each on 32 vCPUs (AMD EPYC, Intel Xeon).", "search by a learned potential (OrbMol-v2) plus a model of solvation, 3 runs (14 to 16 atoms): 21 to 562 s each on 16 vCPUs (AMD EPYC).", "relaxation of the lowest candidates by B3LYP-D4 in C-PCM water, in PySCF, 5 runs (2 to 16 atoms): 16 to 140 s each on 4 vCPUs (AMD EPYC).", "vibrations by B3LYP-D4 in C-PCM water, in PySCF, 2 runs (14 to 15 atoms): 125 to 177 s each on 16 vCPUs (AMD EPYC).", "vibrations by B3LYP-D4 in C-PCM water, in PySCF, 3 runs (2 to 16 atoms): 7 to 362 s each on 4 vCPUs (AMD EPYC).", "search by a learned potential (OrbMol-v2) plus a model of solvation, 2 runs (2 to 3 atoms): 9 to 10 s each on 4 vCPUs (AMD EPYC).", "def2-TZVPD single points in PySCF, in four functionals in SMD water, and in ωB97M-V also in C-PCM and a vacuum, 10 runs (2 to 30 atoms): 9 to 1,106 s each on 4 vCPUs (AMD EPYC, Intel Xeon)."]}